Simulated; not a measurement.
{"formula": "MgMnCm2O6", "space_group": "P2_1/c", "property": "band gap", "method": {"name": "HSE06, without phonons or spin–orbit coupling, but for the values that name the coupling", "program": "dft", "known_error": "We have no test on such magnets, and in our tests on four magnetic dioxides of actinides HSE06 missed the measured gap by 0.3 eV on average."}, "notes": ["Whether the gap is direct is judged in the zone of the magnetic cell, which is twice as large as the crystal's primitive cell and folds its bands.", "Excitations within a partly filled d shell can absorb light far below this gap.", "That is with the moments along c, and is only an estimate, since a magnet's band edges may be other states in the two methods.", "The remaining notes are on the crystal's structure and ground state.", "Nearly all the compounds of Cm from which the hull is built are copies of like elements' compounds, so a missing competing phase is likelier than usual.", "r²SCAN+U can choose the wrong magnetic order, or give one to a crystal that really has none."], "caution": "The crystal's structure or ground state is in some doubt; see the notes after the results.", "values": {"band_gap_eV": 3.83, "gap_type": "indirect", "least_direct_gap_eV": 3.87, "band_gap_with_spin_orbit_eV": 3.32, "sizes_of_the_largest_moments_within_atomic_spheres_μB": {"Cm": 6.42, "Mn": 2.62}}, "structure": {"cell": {"a": 5.387, "b": 5.523, "c": 9.382, "beta": 125.19}, "sites": [["Mg", "2a", 0, 0, 0], ["Mn", "2d", 0.5, 0, 0.5], ["Cm", "4e", 0.2379, 0.0511, 0.7498], ["O", "4e", 0.1739, 0.1992, 0.456], ["O", "4e", 0.2557, 0.718, 0.4529], ["O", "4e", 0.3454, 0.0223, 0.2597]], "relaxed_in": "r²SCAN+U (U = 1.7 eV on Mn)", "starting_structure": "a guess, made by putting other elements into another crystal's structure, with its cell estimated from like compounds, by learned potentials and a fit to DFT's volumes"}, "ground_state": {"method": "r²SCAN+U", "program": "dft", "energy_above_hull_meV_per_atom": 0, "band_gap_eV": 2.33, "band_gap_with_spin_orbit_eV": 1.81, "magnetic_order": "antiferromagnetic"}, "notes_on_the_results": {"notes": ["The gap with spin–orbit coupling is HSE06's, less the 0.51 eV that the coupling takes from the gap in r²SCAN+U on this structure.", "The remaining notes are on the crystal's structure and ground state.", "The ground state's band edges weren't searched for again with spin–orbit coupling, so its gap with that may be too wide."]}, "run_times": {"this_property": ["HSE06 single point with band energies (40 atoms, 16 k-points, bands at 7 k-points, spin-polarised): 17 min on 32 vCPUs (Intel Xeon)."]}}